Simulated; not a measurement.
{"formula": "LaCoNi2", "space_group": "R-3m", "property": "plasma frequency and Fermi velocity", "method": {"name": "r²SCAN", "program": "The DFT code and BoltzTraP2 26.3.1", "known_error": "In our tests on 28 metals, its plasma frequencies missed the measured ones by 13% in the median and were mostly too high, most of all in the magnets Fe and FeSn, at 1.7 and 2.6 times the measured."}, "notes": ["BoltzTraP2 interpolated the bands from 515 irreducible k-points. The sums over the Fermi surface are at 300 K, without spin–orbit coupling. The plasma frequency is Drude's, unscreened. All electrons are taken to have one mean free path λ, which isn't calculated. Correlations that make electrons heavier are left out.", "These are the figures of the magnetic order that is given, and can change much with that order.", "The remaining notes are on the crystal's structure and ground state.", "r²SCAN puts the magnetic metals Cr, Fe and Co too low in energy beside many of their compounds, so one that has been made can seem unstable, most of all where that element is among its competing phases.", "r²SCAN can give a metal moments that are too large, or that the real one lacks, and can choose the wrong order."], "structure": {"cell": {"a": 4.075, "c": 14.691}, "sites": [["La", "3a", 0, 0, 0], ["Co", "3b", 0, 0, 0.5], ["Ni", "6c", 0, 0, 0.193]], "relaxed_in": "r²SCAN", "starting_structure": "a calculated one from the Alexandria database"}, "values": {"plasma_frequency_eV": 3.64, "rms_fermi_velocity_1e5_m_per_s": 3.8, "resistivity_times_mean_free_path_1e-16_ohm_m2": 14.9, "lowest_plasma_frequency_eV": 2.78, "highest_plasma_frequency_eV": 4.0, "resistivity_times_mean_free_path_along_best_axis_1e-16_ohm_m2": 12.4, "resistivity_times_mean_free_path_along_worst_axis_1e-16_ohm_m2": 24.8}, "ground_state": {"method": "r²SCAN", "program": "dft", "energy_above_hull_meV_per_atom": 42, "magnetic_order": "antiferromagnetic"}, "notes_on_the_results": {"notes": ["The plasma frequency is 4.00 eV in the ab plane and 2.78 along c, with a root mean square of 3.64. On their own k-mesh, these sums have 0.62 states per eV and atom at the Fermi level.", "The resistivity times λ is 12.4 × 10⁻¹⁶ Ω m² in the ab plane and 24.8 along c, with a harmonic mean of 14.9."]}, "run_times": {"this_property": ["r²SCAN single point with band energies, 5 runs (8 atoms, 722 k-points, spin-polarised): from 14 s (bands at 198 k-points) to 35 s (bands at 515 k-points) on 16 vCPUs, summing to 1.9 min.", "BoltzTraP2, band interpolation and Boltzmann transport, 3 runs (8 atoms, 12 bands): from 6 s (198 irreducible k-points) to 7 s (72 irreducible k-points) on 4 vCPUs (Intel Xeon), summing to 19 s.", "Together these used 32 vCPU-minutes."]}}